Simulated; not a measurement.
{"formula": "K3CoF6", "space_group": "C2/m", "property": "lattice thermal conductivity", "of": {"temperature_K": 300}, "method": {"name": "harmonic phonons by finite displacements in r²SCAN+U", "program": "Our DFT code for the forces and phonopy 4.13 for the interpolation, with our own scripts for the force constants and sums", "known_error": "In our tests of r²SCAN, 11 of 136 crystals with a measured structure had an imaginary mode, and in 7 crystals whose lowest mode was at 20i to 73i cm⁻¹, VASP's lay within 9 cm⁻¹ of it."}, "notes": ["Wavevectors q are in the reciprocal axes of the conventional cell.", "The remaining notes are on the crystal's structure and ground state.", "In our tests on five chlorides and bromides, the gap in r²SCAN with a U was up to 1.5 eV too narrow. We have tested no fluoride, whose gap may be several eV too narrow.", "r²SCAN+U can choose the wrong magnetic order, or give one to a crystal that really has none.", "With a U, an order of the d orbitals can distort a crystal far more than it really does."], "caution": "Some of these results are doubtful; see the notes after them.", "values": {"conductivity_W_per_m_K": null}, "structure": {"cell": {"a": 10.35, "b": 6.025, "c": 6.216, "beta": 122.82}, "sites": [["K", "2a", 0, 0, 0], ["K", "4i", 0.2415, 0, 0.7308], ["Co", "2d", 0, 0.5, 0.5], ["F", "4i", 0.2909, 0, 0.1975], ["F", "8j", 0.055, 0.2738, 0.349]], "relaxed_in": "r²SCAN+U (U = 2.3 eV on Co)", "starting_structure": "a calculated one from the Materials Cloud three-dimensional crystals database, as copied in the data set Massive Atomic Diversity"}, "ground_state": {"method": "r²SCAN+U", "program": "our DFT code", "energy_above_hull_meV_per_atom": 6, "magnetic_order": "antiferromagnetic"}, "notes_on_the_results": {"notes": ["No conductivity was calculated, since the Boltzmann equation needs every phonon to be real.", "There are imaginary modes at 4 of the 6 wavevectors that were calculated. The lowest calculated mode is 54i cm⁻¹ at q = (0, 0, 1/2). It has 63% of its kinetic energy on F and 37% on K. F moves furthest. So the crystal would distort at 0 K, unless zero-point motion prevents it. Heat can make such a structure stable, which harmonic phonons can't show.", "Its d or f orbitals are ordered, and how its modes split depends on which of their states the search found.", "The remaining notes are on the crystal's structure and ground state.", "The crystal's relaxation began in space group Fm-3m with 10 atoms in the primitive cell, and didn't keep that symmetry.", "The crystal lies 6 meV per atom above another structure of this formula, one built by analogy with a form of Na₃NiF₆, in space group P2_1/c."]}, "run_times": {"this_property": ["Our DFT code, r²SCAN+U single point, 85 runs (spin-polarised): from 13 s (20 atoms, 64 k-points) to 64 s (40 atoms, 32 k-points) on 16 vCPUs (AMD EPYC), summing to 58 min.", "Our DFT code, PBEsol+U single point, 4 runs (20 atoms, spin-polarised): from 13 s (18 k-points, light settings) to 21 s (30 k-points) on 4 vCPUs (AMD EPYC), summing to 68 s.", "Our DFT code, PBEsol+U single point (20 atoms, 108 k-points, spin-polarised): 15 s on 16 vCPUs (AMD EPYC).", "Our DFT code, PBEsol+U search for the lowest filling of the orbitals, 2 runs (20 atoms, 15 k-points, spin-polarised, light settings): 19 to 61 s each on 4 vCPUs (AMD EPYC).", "Our DFT code, PBEsol+U relaxation (20 atoms, 30 k-points, spin-polarised, 4 steps): 13 s on 16 vCPUs (AMD EPYC).", "Our DFT code, PBEsol+U single point with band energies, 2 runs (20 atoms, 108 k-points, spin-polarised): 23 s (bands at 50 k-points) and 26 s (bands at 77 k-points) on 16 vCPUs (AMD EPYC).", "Our DFT code, PBEsol+U DFPT permittivity and Born charges with their ground state (20 atoms, 64 k-points, further k-points of its own for the field's response, spin-polarised): 2.2 min on 16 vCPUs (AMD EPYC).", "phonopy, phonon spectrum and thermal properties from given force constants (10 atoms): 3 s on 4 vCPUs (AMD EPYC).", "phonopy, phonon density of states from given force constants (10 atoms): 2 s on 4 vCPUs (AMD EPYC).", "Together these used 17 vCPU-hours."]}}